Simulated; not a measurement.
{"title": "Ligand's removal by a hydrogen atom, on α-cristobalite SiO₂(101) with 4.9 single silanols per nm²: first HfBr₄ binds at O–H and loses Br as HBr; and in this step an H atom takes the grafted group's Br, as HBr", "sort": "ligand's removal by a hydrogen atom", "process": "Steps of this sort occur in a plasma's half-cycle of atomic layer deposition. These molecules and this surface are one of many combinations that were calculated for comparison, and need not be a working process.", "equation": "O–HfBr₃* + H → O–HfBr₂* + HBr", "notation": "A star marks what is bound to the surface. The atoms before a grafted atom count the surface's hydrogens that its ligands have taken, and it may be bonded to more.", "surface": "α-cristobalite SiO₂(101) with 4.9 single silanols per nm², carrying the product of O–H* + HfBr₄ → O–HfBr₃* + HBr. Its Hf atom is bonded to one O and one OH of the face's own", "molecules": ["HfBr₄, hafnium tetrabromide", "H, hydrogen atom", "HBr, hydrogen bromide"], "series": [{"series": "on α-cristobalite SiO₂(101) with 4.9 single silanols per nm²: first MBr₄ binds at O–H and loses Br as HBr; and in this step an H atom takes the grafted group's Br, as HBr", "what_changes": "the central atom M", "here": "Hf"}, {"series": "on α-cristobalite SiO₂(101) with 4.9 single silanols per nm²: first HfL₄ binds at O–H and loses L as HL; and in this step an H atom takes the grafted group's L, as HL", "what_changes": "the ligand L", "here": "Br"}], "method": {"slab": "The slab was cut from the bulk crystal, with two sheets of tetrahedra. Its lowest layers are held at the bulk's places, and their cut bonds are capped with H. Its top was annealed with the learned potential PET-MAD-S 1.6, and r²SCAN+rVV10 then chose among several forms. The cell has r²SCAN+rVV10's own lattice constants. For this record DFT relaxed all but the 40 held atoms of the slab's 115 (HfSi₃₂H₁₅O₆₄Br₃), in a periodic cell of 12.86 by 12.86 Å at 99° (1.63 nm²) that is 25 Å high.", "dft": "Plane-wave PAW DFT in our DFT code, with a cutoff of 540 eV (around which the plane waves fade out), the Γ point alone, Gaussian smearing of 0.01 eV and a dipole correction. Each gas is one molecule in a box, at the same cutoff. Structures were converged on r²SCAN+rVV10's own forces, to 0.03 eV/Å unless a doubt says otherwise, by our optimiser, in which a learned potential only chooses the next point. Each energy is then a single point with a search for lower electronic states, magnetic ones included. The values in HSE06-D3(BJ), rev-vdW-DF2, RPBE and ωB97M-V are such single points on r²SCAN+rVV10's structures, and not those methods' own minima or saddles. RPBE has no dispersion term, so can put a state that dispersion binds, as it does a large adsorbed molecule, far too high.", "search": "The radical was set down by rule at the 2 most open sites, and the path was sought in DFT from there, with no wider search. Each saddle has a negative curvature in DFT, and was followed down on both sides. Another path, or another reaction altogether, may exist.", "zero_point_terms": "They are harmonic, from the vibrations of 8 atoms at and around the reacting bonds, with all the others held. Each is for r²SCAN+rVV10's own states, and needn't suit a method whose value is between others.", "warnings": "The optimiser's points go through the program's interface for dynamics, which can warn of a trajectory's energy whenever the search jumps to an unrelated structure. A real change of electronic state at a given structure shows against its single point, and is then listed as a doubt."}, "known_errors": ["This sort of step hasn't been checked against measurements. Where 17 of our saddles' energies from the gas were set against experiments, mostly for small molecules on silicon and metals, r²SCAN+rVV10 was off by 0.38 eV on average (70% of their mean size), and too low in 16. On the same structures the error was 0.30 eV (55%) in rev-vdW-DF2, 0.28 eV (51%) in RPBE.", "On our structures, mostly of non-metals, VASP's single points repeated 133 of r²SCAN+rVV10's barriers to 0.008 eV on average (1% of their mean size), and 159 reaction energies to 0.012 eV (1%). A finer k-mesh moved such values by under 0.01 eV on average (under 1%), and by 0.17 eV at most.", "Energies are electronic ones, extrapolated to no smearing, with no zero-point, thermal or entropy terms and no spin–orbit coupling. They hold for this slab and coverage, and the slab's size wasn't varied for this case."], "doubts": ["Some of these results are doubtful; see the notes after them."], "reacting_bonds": {"site_and_mechanism": "at the ligand's Br", "bonds_to_form": ["H116–Br114"], "bonds_free_to_break_or_stay": ["Hf112–Br114"]}, "outcome": "One saddle was found on the path. The path's largest rise is from the path's start to the products apart.", "values": [{"quantity": "barrier", "definition": "The energy of the saddle less that of the path's start.", "eV": null}, {"quantity": "saddle's energy from the gas", "definition": "The energy of the saddle less that of the reactants apart. It's negative where the saddle lies below the gas's level.", "eV": null}, {"quantity": "reverse barrier", "definition": "The energy of the saddle less that of the path's end.", "eV": null}, {"quantity": "largest rise", "definition": "Each method's own largest rise from one state to a later one, between the reactants and the products, among the states that it calculated. In r²SCAN+rVV10 it's from the path's start to the products apart.", "eV": {"r²SCAN+rVV10": 0.84, "HSE06-D3(BJ)": 0.81, "rev-vdW-DF2": 0.65, "RPBE": 0.55, "ωB97M-V": 0.68}, "agreement": "The slab's 4 methods with dispersion span 0.19 eV, or 23% of r²SCAN+rVV10's value.", "zero_point_term_to_add_eV": {"r²SCAN+rVV10": 0.11}}, {"quantity": "adsorption energy", "definition": "The energy of the path's start less that of the reactants apart. It's negative where the gas binds, before it reacts. That state is only where the aimed path led, and no other place was searched.", "eV": {"r²SCAN+rVV10": -0.1, "HSE06-D3(BJ)": -0.05, "rev-vdW-DF2": -0.1, "RPBE": 0.06, "ωB97M-V": 0.02}, "agreement": "The slab's 4 methods with dispersion lie on both sides of zero, and span 0.12 eV. RPBE, without dispersion, has the opposite sign to r²SCAN+rVV10.", "zero_point_term_to_add_eV": {"r²SCAN+rVV10": 0.03}}, {"quantity": "reaction energy", "definition": "The energy of the products apart less that of the reactants apart. It's negative where the step releases energy. The surface after was relaxed from this path's end, and may not be in its lowest form.", "eV": {"r²SCAN+rVV10": 0.73, "HSE06-D3(BJ)": 0.76, "rev-vdW-DF2": 0.55, "RPBE": 0.32, "ωB97M-V": 0.68}, "agreement": "The slab's 4 methods with dispersion agree on the sign, and span 0.21 eV, or 29% of r²SCAN+rVV10's value. RPBE, without dispersion, has the same sign as r²SCAN+rVV10.", "zero_point_term_to_add_eV": {"r²SCAN+rVV10": 0.13}}, {"quantity": "reaction energy before anything leaves", "definition": "The energy of the path's end less that of the reactants apart.", "eV": {"r²SCAN+rVV10": 0.35, "HSE06-D3(BJ)": 0.34, "rev-vdW-DF2": 0.21, "RPBE": 0.34, "ωB97M-V": 0.33}, "agreement": "The slab's 4 methods with dispersion agree on the sign, and span 0.14 eV, or 40% of r²SCAN+rVV10's value. RPBE, without dispersion, has the same sign as r²SCAN+rVV10.", "zero_point_term_to_add_eV": {"r²SCAN+rVV10": 0.17}}, {"quantity": "desorption energy of what leaves", "definition": "The energy of the products apart less that of the path's end. It includes the surface's relaxation afterwards, and no barrier to it was searched for.", "eV": {"r²SCAN+rVV10": 0.38, "HSE06-D3(BJ)": 0.42, "rev-vdW-DF2": 0.34, "RPBE": -0.02, "ωB97M-V": 0.35}, "agreement": "The slab's 4 methods with dispersion agree on the sign, and span 0.08 eV, or 21% of r²SCAN+rVV10's value.", "zero_point_term_to_add_eV": {"r²SCAN+rVV10": -0.04}}], "notes": ["Where two minima follow each other on the path, the saddle between them wasn't located. They can differ in conformation or in bonding.", "A separate search over sites and conformers found no product of this equation alone that lies more than 0.05 eV below this path's.", "No rate is given, since the barrier or the vibrations that were calculated don't support one."], "states": {"about": "All of these are r²SCAN+rVV10's, unless a key names another method. An atom's number is its place in the cell, and a bonded neighbour is any atom within about 1.3 times the sum of the covalent radii, which at a saddle can be a mere contact. Energies count from the surface before the step, with any arriving gas far away. An imaginary wavenumber is from DFT's curvature along a direction that the optimiser's model gave, so its size is a lower limit. Stiff vibrations are the harmonic ones above 1300 cm⁻¹, of the atoms around the reacting bonds alone. Atoms' moments are Hirshfeld's. A slab's gap and edges are those of the whole thin slab at its k-points, surface states and underside included, so they aren't the material's own. Where a molecule has no bound empty level, its LUMO is a state of its box. The dipole is the whole cell's, and is positive where its positive end is on top.", "in_order": [{"state": "the surface before the step", "is": "a minimum", "lengths_Å": {"Hf112–Br114": 2.51}, "stiff_vibrations_per_cm": [3548], "bonded_neighbours_Å": {"Hf112": "O98 1.92, O105 2.35, Br113 2.48, Br114 2.51, Br115 2.54", "Br114": "Hf112 2.51"}, "bader_charges_e": {"Hf112": 2.44, "Br114": -0.6}, "gap_eV": {"r²SCAN+rVV10": 4.51, "HSE06-D3(BJ)": 5.34}, "band_edges_from_the_vacuum_eV": {"r²SCAN+rVV10": {"highest_filled": -7.58, "lowest_empty": -3.07}, "HSE06-D3(BJ)": {"highest_filled": -8.09, "lowest_empty": -2.74}}, "dipole_e_Å": -0.45}, {"state": "the arriving gas", "is": "an atom of H", "bonded_neighbours_Å": {"H116": "none"}, "bader_charges_e": {"H116": 0.0}, "moments_muB": {"molecule": 1.0, "H116": 1.0}}, {"state": "the path's start", "is": "a minimum", "energy_eV": -0.1, "lengths_Å": {"H116–Br114": 3.19, "Hf112–Br114": 2.51}, "stiff_vibrations_per_cm": [3552], "bonded_neighbours_Å": {"Hf112": "O98 1.92, O105 2.35, Br113 2.48, Br114 2.51, Br115 2.54", "Br114": "Hf112 2.51", "H116": "none"}, "bader_charges_e": {"Hf112": 2.44, "Br114": -0.6, "H116": 0.01}, "moments_muB": {"cell": 1.0, "H116": 0.86}, "gap_eV": {"r²SCAN+rVV10": 3.83, "HSE06-D3(BJ)": 5.31}, "dipole_e_Å": -0.44}, {"state": "the saddle", "is": "a saddle", "energy_eV": 0.5, "lengths_Å": {"H116–Br114": 1.51, "Hf112–Br114": 3.02}, "angles_deg": {"Hf112–Br114–H116": 141}, "imaginary_wavenumber_per_cm": 48, "stiff_vibrations_per_cm": [1736, 3517], "bonded_neighbours_Å": {"Hf112": "O98 1.93, O105 2.31, Br113 2.48, Br115 2.55, Br114 3.02", "Br114": "H116 1.51, Hf112 3.02", "H116": "Br114 1.51"}, "bader_charges_e": {"Hf112": 2.13, "Br114": -0.28, "H116": 0.09}, "moments_muB": {"cell": 1.0, "Hf112": 0.6, "Br114": 0.15, "H116": 0.15}, "gap_eV": {"r²SCAN+rVV10": 1.8, "HSE06-D3(BJ)": 2.14}, "dipole_e_Å": -0.41}, {"state": "intermediate 1", "is": "a minimum", "energy_eV": 0.34, "lengths_Å": {"H116–Br114": 1.43, "Hf112–Br114": 5.32}}, {"state": "the path's end", "is": "a minimum", "energy_eV": 0.35, "lengths_Å": {"H116–Br114": 1.43, "Hf112–Br114": 4.3}, "stiff_vibrations_per_cm": [2442, 3582], "bonded_neighbours_Å": {"Hf112": "O98 1.94, O105 2.29, Br113 2.47, Br115 2.56", "Br114": "H116 1.43", "H116": "Br114 1.43"}, "bader_charges_e": {"Hf112": 1.98, "Br114": -0.2, "H116": 0.21}, "moments_muB": {"cell": 1.0, "Hf112": 0.81}, "gap_eV": {"r²SCAN+rVV10": 2.09, "HSE06-D3(BJ)": 2.55}, "dipole_e_Å": -0.57}, {"state": "the surface after the step", "is": "a minimum", "stiff_vibrations_per_cm": [3608], "bonded_neighbours_Å": {"Hf112": "O98 1.94, O105 2.29, Br113 2.46, Br115 2.56"}, "bader_charges_e": {"Hf112": 1.98}, "moments_muB": {"cell": 1.0, "Hf112": 0.81}, "gap_eV": {"r²SCAN+rVV10": 2.08, "HSE06-D3(BJ)": 2.5}, "band_edges_from_the_vacuum_eV": {"r²SCAN+rVV10": {"highest_filled": -4.57, "lowest_empty": -2.49}, "HSE06-D3(BJ)": {"highest_filled": -4.87, "lowest_empty": -2.36}}, "dipole_e_Å": -0.47}, {"state": "the leaving gas", "is": "a molecule of HBr", "lengths_Å": {"H116–Br114": 1.42}, "stiff_vibrations_per_cm": [2638], "bonded_neighbours_Å": {"Br114": "H116 1.42", "H116": "Br114 1.42"}, "bader_charges_e": {"Br114": -0.13, "H116": 0.13}, "homo_lumo_gap_eV": {"r²SCAN+rVV10": 6.8, "HSE06-D3(BJ)": 7.31}}]}, "structures": {"about": "Positions in Å of the reacting groups and the atoms that hold them, with the vacuum along +z. The slab is periodic in its plane, so two bonded atoms may be printed a cell apart. The minima and saddles are r²SCAN+rVV10's.", "the path's start": "O98 1.67 11.22 13.81; O105 4.66 11.37 14.10; Hf112 2.70 11.60 15.38; Br113 0.80 12.02 16.91; Br114 3.57 9.52 16.48; Br115 3.75 13.90 15.71; H116 2.91 6.76 15.02", "the saddle": "O98 1.60 11.26 13.80; O105 4.66 11.33 14.10; Hf112 2.72 11.73 15.30; Br113 1.17 11.89 17.22; Br114 2.72 8.78 15.91; Br115 3.88 13.98 15.62; H116 1.88 7.54 15.70", "the path's end": "O98 1.64 11.14 13.85; O105 4.70 11.40 14.11; Hf112 2.77 11.78 15.30; Br113 1.56 11.27 17.38; Br114 2.42 7.53 15.80; Br115 3.88 14.05 15.72; H116 1.68 7.07 14.66"}, "notes_on_the_results": {"doubts": ["Another proposed path, which might be lower, came to nothing in DFT. The path has a hump, at which no saddle was found."]}, "run_times": ["search for the lowest product with the learned potential PET-MAD and D3(BJ), 2 runs (116 to 117 atoms): 218 to 366 s each on 16 vCPUs (Intel Xeon).", "first guesses at the step's saddles with the learned potential PET-MAD and D3(BJ) (117 atoms): 274 s on 16 vCPUs (AMD EPYC).", "relaxations with a learned potential, and not DFT (115 atoms): 66 s on one shared H100.", "checks of the proposed structures with the learned potential PET-MAD and D3(BJ) (117 atoms): 22 s on 8 vCPUs (Intel Xeon).", "r²SCAN+rVV10 relaxation in our DFT code, with the learned potential PET-MAD choosing the steps, 9 runs (112 to 115 atoms): 25 to 473 s each on 16 vCPUs (AMD EPYC, Intel Xeon).", "r²SCAN+rVV10 single point in our DFT code, with a search for lower electronic states, 13 runs (112 to 116 atoms): 40 to 297 s each on 16 vCPUs (AMD EPYC, Intel Xeon).", "r²SCAN+rVV10 relaxation of a molecule in our DFT code, with the learned potential PET-MAD choosing the steps, 3 runs (1 to 5 atoms): 19 to 29 s each on 8 vCPUs (AMD EPYC, Intel Xeon).", "r²SCAN+rVV10 single point of a molecule in our DFT code, with a search for lower electronic states, 3 runs (1 to 5 atoms): 27 to 39 s each on 8 vCPUs (AMD EPYC, Intel Xeon).", "r²SCAN+rVV10 search for saddles and their ends in our DFT code, with the learned potential PET-MAD choosing the steps (116 atoms): 9,977 s on 16 vCPUs (AMD EPYC).", "rev-vdW-DF2 single point of a molecule in our DFT code, with a search for lower electronic states, 2 runs (1 to 2 atoms): 17 s each on 8 vCPUs (AMD EPYC, Intel Xeon).", "RPBE single point of a molecule in our DFT code, with a search for lower electronic states, 2 runs (1 to 2 atoms): 9 to 10 s each on 8 vCPUs (AMD EPYC, Intel Xeon).", "HSE06-D3(BJ) single point of a molecule in our DFT code, with a search for lower electronic states, 2 runs (1 to 2 atoms): 9 to 17 s each on 8 vCPUs (AMD EPYC, Intel Xeon).", "ωB97M-V single point of a molecule in our DFT code, with a search for lower electronic states, 2 runs (1 to 2 atoms): 31 to 53 s each on 8 vCPUs (AMD EPYC, Intel Xeon).", "rev-vdW-DF2 single point in our DFT code, with a search for lower electronic states (115 atoms): 81 s on 16 vCPUs (Intel Xeon).", "RPBE single point in our DFT code, with a search for lower electronic states (115 atoms): 86 s on 16 vCPUs (Intel Xeon).", "HSE06-D3(BJ) single point in our DFT code, with a search for lower electronic states (115 atoms): 199 s on 16 vCPUs (AMD EPYC).", "ωB97M-V single point in our DFT code, with a search for lower electronic states (115 atoms): 1,522 s on 16 vCPUs (AMD EPYC).", "rev-vdW-DF2 single points on 4 structures in our DFT code, with a search for lower electronic states (116 atoms): 624 s on 16 vCPUs (Intel Xeon).", "RPBE single points on 4 structures in our DFT code, with a search for lower electronic states (116 atoms): 345 s on 16 vCPUs (AMD EPYC 9755).", "HSE06-D3(BJ) single points on 4 structures in our DFT code, with a search for lower electronic states (116 atoms): 1,609 s on 16 vCPUs (Intel Xeon).", "ωB97M-V single points on 4 structures in our DFT code, with a search for lower electronic states (116 atoms): 5,712 s on 16 vCPUs (Intel Xeon).", "r²SCAN+rVV10 force constants by finite differences in our DFT code, 5 runs (114 to 116 atoms): 600 to 1,662 s each on 16 vCPUs (AMD EPYC, Intel Xeon).", "r²SCAN+rVV10 force constants by finite differences in our DFT code, 2 runs (1 to 2 atoms): 34 to 40 s each on 8 vCPUs (AMD EPYC, Intel Xeon)."]}